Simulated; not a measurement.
{"formula": "InGeSe", "space_group": "R-3m", "property": "point defect", "of": {"defect": "Cl on Se's site"}, "method": {"name": "r²SCAN+rVV10 supercell at one k-point, searched from several starting structures in PBEsol, corrected for its size, and set against HSE06's band edges", "program": "VASP 6.6.1, with our DFT code for the band edges and the permittivity, and pydefect 0.10.1 for the correction", "known_error": "Twenty donors' levels were 0.15 eV from measured ones on average, but the seven deeper than 0.1 eV were 0.4 off and the worst 1.4; formation energies were 0.5 eV off for Schottky and Frenkel pairs, nearly all in halides, and a like calculation of neutral oxygen vacancies was 0.8 eV off."}, "notes": ["Charges from +1 to −1 were calculated, in a supercell of 48 atoms whose images lie 10.6 Å apart. There, at one mean-value k-point, away from Γ, VASP relaxed eleven defect structures with PBEsol, and then, with r²SCAN+rVV10, the best at each charge that the defect held. A relaxation stops, often at its first step in the second functional, once it is predicted to gain under 4 meV more in the first or 8 meV in the second, and that gain is counted. One that runs out of steps may have up to 50 meV left. The size correction (after Kumagai and Oba) uses a static permittivity of 8.6 to 12.0 by axis, from our DFT code's perturbation theory with r²SCAN. That functional gives this crystal a direct gap of only 0.43 eV, so the permittivity is a rough one, from a coarse k-mesh that avoids the points of high symmetry.", "Cl₂ is taken as no richer than at 1000 K and 1 bar, and all else is at 0 K.", "Only the nearest neighbours are listed, so longer bonds may be left out."], "caution": "The crystal's structure or ground state is in some doubt; see the notes after the results.", "values": {"host_band_gap_eV": 0.75, "stable_charges": [1, 0], "transition_levels": [{"charges": "+1/0", "above_valence_band_eV": 0.74, "below_conduction_band_eV": 0.01, "kind": "shallow donor"}], "formation_energy_with_fermi_level_at_valence_band_top_eV": {"+1": 0.26, "0": 1.0, "-1": 2.01}, "formation_energy_with_fermi_level_in_mid_gap_eV": 0.64, "growth_for_these_energies": {"favours_the_defect": "most", "chemical_potentials_from_elements_at_0_K_eV": {"Cl": -2.02, "Se": -1.31}, "in_equilibrium_with": ["the phases into which the crystal would decompose, in its place", "elemental In", "solid InSe from the Materials Project", "solid In₇Cl₉ from the Materials Project"]}}, "structure": {"cell": {"a": 4.016, "c": 35.146}, "sites": [["In", "6c", 0, 0, 0.2529], ["Ge", "6c", 0, 0, 0.1784], ["Se", "6c", 0, 0, 0.3779]], "relaxed_in": "r²SCAN+rVV10", "starting_structure": "a calculated one from the Alexandria database"}, "ground_state": {"method": "r²SCAN+rVV10", "program": "our DFT code", "energy_above_hull_meV_per_atom": 6, "magnetic_order": "none"}, "notes_on_the_results": {"notes": ["Aligned by the mean electrostatic potential, HSE06's valence-band top lies 0.15 eV below r²SCAN+rVV10's, and its conduction-band bottom 0.19 eV above r²SCAN+rVV10's, whose gap is 0.41 eV with the supercell's settings. Unless it is said below, a deep level stays put while those edges move, so its depth changes by that edge's shift.", "The level (+1/0) is shallow: no deeper state of its electron was found by a search that began in PBEsol, and a hydrogen-like model with a calculated band mass of 0.086 free-electron masses binds it by roughly 0.01 eV. No negative state was found to be stable in the gap (though the crossing (+1/−1) lies only 0.13 eV inside the conduction band).", "At a charge of +1, it has 3 In at 2.70 Å, where Se had 3 In at 2.64 Å, and lies 0.4 Å off the site.", "At a charge of −1 it or the atoms near it can rearrange, but the best such structure that was found misses being stable by 0.26 eV where it comes nearest: it has 3 In at 2.52 to 2.98 Å, where Se had 3 In at 2.64 Å, and lies 0.7 Å off the site.", "These energies put the crystal 6 meV per atom above its competing phases of other formulas, which is within the functional's error, so it is taken as level with them, which narrows the chemical potentials' range or fixes them.", "The remaining notes are on the crystal's structure and ground state.", "In r²SCAN+rVV10, a gap as narrow as this crystal's is often half the real one, or less."]}, "run_times": {"this_property": ["Our DFT code, r²SCAN single point, 2 runs (6 atoms): 4 s (100 k-points) and 13 s (338 k-points) on 4 vCPUs.", "Our DFT code, r²SCAN single point with band energies, 3 runs (6 atoms): from 6 s (98 k-points, bands at 4 k-points) to 8 s (169 k-points, bands at 88 k-points) on 4 vCPUs, summing to 21 s.", "Our DFT code, HSE06 single point (6 atoms, 98 k-points): 21 s on 16 vCPUs (AMD EPYC).", "Our DFT code, r²SCAN DFPT permittivity and Born charges with their ground state (6 atoms, 64 k-points): 5.1 min on 4 vCPUs (AMD EPYC).", "Our DFT code, r²SCAN DFPT Γ-point phonons with their ground state (6 atoms, 64 k-points): 9.5 min on 4 vCPUs (AMD EPYC).", "pydefect, finite-size charge corrections, 10 runs: 2 to 3 s each on 4 vCPUs (Intel Xeon), summing to 22 s.", "Its runs, timed or not, include those on the perfect crystal, and any on an element, but not those behind its hull of competing phases."]}}